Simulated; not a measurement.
{"formula": "Ba2SiSe4", "space_group": "P2_1/m", "property": "dielectric response", "method": {"name": "r²SCAN perturbation theory for the field, and r²SCAN+rVV10 finite displacements for the vibrations, at 0 K", "program": "dft", "known_error": "In our tests against measurements, in r²SCAN, electronic permittivities of main-group and closed-shell compounds were typically 4% too high (65 crystals), and static ones under 20 were 4% off (85, mostly measured at room temperature)."}, "notes": ["The indices and the reflectance, at normal incidence, hold well below the gap and above the vibrations, and the polarisability is by Clausius and Mossotti's relation. A single permittivity is a mean over directions, and the single index and the reflectance follow from the mean electronic permittivity. The principal indices are listed lowest first, and the birefringence is their spread.", "Tensors have x along a and y in the plane of a and b, and a Born tensor is that of the atom at its site's listed position, with a row for each direction of the field. An element's sites are numbered in the structure's order.", "The listed frequencies are harmonic, at Γ and transverse, with each degenerate set given once. Stability away from Γ wasn't calculated.", "The remaining notes are on the crystal's structure and ground state.", "The gap in r²SCAN+rVV10 is typically 20 to 30% too narrow, by our tests."], "caution": "The crystal's structure or ground state is in some doubt; see the notes after the results.", "structure": {"cell": {"a": 6.878, "b": 7.03, "c": 9.194, "beta": 109.24}, "sites": [["Ba", "2e", 0.2088, 0.25, 0.0415], ["Ba", "2e", 0.2956, 0.25, 0.5813], ["Si", "2e", 0.8007, 0.25, 0.2148], ["Se", "2e", 0.589, 0.25, 0.3595], ["Se", "2e", 0.6444, 0.25, 0.9534], ["Se", "4f", 0.0112, 0.5052, 0.277]], "relaxed_in": "r²SCAN+rVV10", "starting_structure": "a calculated one from the Materials Project"}, "values": {"static_permittivity": 12.9, "electronic_permittivity": 5.18, "ionic_permittivity": 7.73, "refractive_index": 2.28, "principal_refractive_indices": [2.246, 2.289, 2.293], "birefringence": 0.047, "reflectance_below_the_gap": 0.152, "electronic_polarisability_Å3_per_formula_unit": 29.2, "static_permittivity_tensor": [[10.3, 0, 0.2], [0, 17.7, 0], [0.2, 0, 10.7]], "electronic_permittivity_tensor": [[5.1, 0, -0.09], [0, 5.24, 0], [-0.09, 0, 5.21]], "born_charges_e": [{"site": "Ba1", "mean": 2.5, "tensor": [[2.77, 0, -0.21], [0, 2.46, 0], [-0.02, 0, 2.28]]}, {"site": "Ba2", "mean": 2.88, "tensor": [[2.63, 0, 0.05], [0, 2.72, 0], [-0.15, 0, 3.31]]}, {"site": "Si", "mean": 2.37, "tensor": [[2.37, 0, -0.23], [0, 2.22, 0], [-0.21, 0, 2.51]]}, {"site": "Se1", "mean": -2.06, "tensor": [[-2.56, 0, 0.72], [0, -1.62, 0], [0.73, 0, -2.01]]}, {"site": "Se2", "mean": -2.0, "tensor": [[-1.76, 0, -0.28], [0, -1.54, 0], [-0.38, 0, -2.69]]}, {"site": "Se3", "mean": -1.85, "tensor": [[-1.72, -0.1, -0.03], [-0.09, -2.12, -0.1], [0.02, -0.02, -1.7]]}], "infrared_active_frequencies_cm-1": [43, 58, 64, 67, 87, 99, 103, 108, 114, 116, 129, 134, 159, 172, 230, 418, 426, 434], "permittivity_that_each_adds": [3.29, 0.05, 0.51, 0.02, 0.15, 1.11, 0.56, 1.29, 0.02, 0.08, 0.02, 0.12, 0.03, 0.06, 0.02, 0.16, 0.11, 0.12], "other_optical_frequencies_cm-1": [48, 52, 61, 65, 72, 74, 76, 80, 95, 97, 103, 106, 128, 133, 133, 162, 168, 230, 409, 426, 430], "highest_polar_longitudinal_frequency_cm-1": 451}, "ground_state": {"method": "r²SCAN+rVV10", "program": "dft", "energy_above_hull_meV_per_atom": 0, "magnetic_order": "none"}, "notes_on_the_results": {"notes": ["Of the 7.73 that the ions add to the mean permittivity, 3.29 comes from the vibration at 43 cm⁻¹ (kinetic energy 69% Se and 30% Ba), 1.29 from that at 108 cm⁻¹ (50% Ba and 46% Se) and 1.11 from that at 99 cm⁻¹ (65% Ba and 33% Se). The polar vibrations' mean frequency, weighted by what each adds and taken over inverse squares, is 59 cm⁻¹.", "The lowest optical vibration's kinetic energy is 69% Se and 30% Ba, and the highest one's 85% Si and 15% Se.", "The structure's symmetry forbids piezoelectricity.", "The remaining notes are on the crystal's structure and ground state.", "Learned potentials relaxed some other structures of this formula and put them higher, and DFT didn't calculate them, so one may still be lower."]}, "run_times": {"this_property": ["r²SCAN+rVV10 finite-difference Γ-point phonons with their ground state (14 atoms, 36 k-points): 2.2 min on 16 vCPUs (AMD EPYC).", "r²SCAN DFPT permittivity and Born charges with their ground state (14 atoms, 36 k-points, 96-point k-mesh for the density and further k-points of its own for the field's response): 99 s on 16 vCPUs (AMD EPYC).", "Together these used 62 vCPU-minutes."]}}